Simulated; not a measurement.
{"formula": "Ba3Ag4In7", "space_group": "C2/m", "property": "relaxed structure and formation energy", "method": {"name": "r²SCAN", "program": "dft", "known_error": "On alloys and other crystals with few anions or none in our tests, it missed measured formation enthalpies by 0.05 eV per atom and volumes by 1.5% on average. Its competing phases and elements may have used any of our builds. Put on one zero, their energies agreed within 0.13 meV per atom in nine of ten, but about one magnetic run in fifty ended in another state."}, "notes": ["A learned potential took the relaxation's first steps, and DFT finished it. No distortion of lower symmetry was looked for, except any that an order of spins or orbitals brings, so the crystal may be unstable against one.", "The hull is built from a list of measured and predicted phases of these elements, in the same method. Most of those were relaxed by a learned potential and then loosely by DFT, which in a few left the potential's cell as it was.", "In our tests the cohesive energies of 22 transition metals missed by 0.4 eV per atom on average, and a compound carries its elements' errors in proportion.", "The states at the Fermi level are averaged over about 0.1 eV.", "A label such as Ba1 counts that element's sites, in the structure's order.", "The formation energy is relative to bcc Ba, fcc Ag and tetragonal In.", "Our list of phases has no other structure of this formula, so none was compared."], "structure": {"cell": {"a": 17.635, "b": 4.919, "c": 10.596, "beta": 123.84}, "sites": [["Ba", "2a", 0, 0, 0], ["Ba", "4i", 0.3054, 0, 0.3081], ["Ag", "4i", 0.1279, 0, 0.8477], ["Ag", "4i", 0.3401, 0, 0.7112], ["In", "2c", 0, 0, 0.5], ["In", "4i", 0.147, 0, 0.4199], ["In", "4i", 0.325, 0, 0.9742], ["In", "4i", 0.5009, 0, 0.7118]], "relaxed_in": "r²SCAN", "before_relaxation": {"source": "a calculated one from the Alexandria database", "space_group": "C2/m", "cell": {"a": 17.787, "b": 4.981, "c": 10.716, "beta": 124.31}, "sites": [["Ba", "2a", 0, 0, 0], ["Ba", "4i", 0.3058, 0, 0.3067], ["Ag", "4i", 0.1273, 0, 0.8469], ["Ag", "4i", 0.3392, 0, 0.7117], ["In", "2c", 0, 0, 0.5], ["In", "4i", 0.1488, 0, 0.4216], ["In", "4i", 0.3247, 0, 0.974], ["In", "4i", 0.4997, 0, 0.7086]]}}, "values": {"formation_energy_eV_per_atom": -0.389, "energy_above_hull_meV_per_atom": 60, "cohesive_energy_eV_per_atom": 2.84, "band_gap_eV": 0.0, "states_at_fermi_level_per_eV_per_atom": 0.54, "unenhanced_sommerfeld_coefficient_mJ_per_K2_per_mol_of_atoms": 1.26, "density_g_per_cm3": 7.17, "volume_Å3_per_atom": 27.26, "magnetic_order": "none", "dimensions_of_bonding": 3, "is_polar": false, "nearest_neighbours_Å": {"Ag–In": 2.83, "Ba–Ag": 3.43}, "neighbours": {"Ba1": "6 Ag (2 at 3.43 and 4 at 3.71 Å) and 10 In (2 at 3.70, 4 at 3.83 and 4 at 3.93 Å)", "Ba2": "6 Ag (4 at 3.48 to 3.51 and 2 at 3.96 to 4.07 Å) and 10 In at 3.52 to 3.77 Å", "Ag1": "6 In at 2.92 to 3.09 Å and 4 Ba (1 at 3.43, 2 at 3.51 and 1 at 4.07 Å) [1 more In at 4.03 Å]", "Ag2": "5 In at 2.83 to 3.07 Å and 4 Ba (2 at 3.48 and 2 at 3.71 Å)", "In1": "2 Ag at 3.07 Å, 6 In (2 at 3.15 and 4 at 3.32 Å) and 4 Ba at 3.77 Å [cuboctahedron]", "In2": "3 Ag (2 at 2.89 and 1 at 3.07 Å), 3 In (1 at 3.15 and 2 at 3.28 Å) and 4 Ba (2 at 3.52, 1 at 3.59 and 1 at 3.70 Å)", "In3": "4 Ag (2 at 2.92, 1 at 2.94 and 1 at 2.95 Å), 1 In at 3.02 Å and 5 Ba (2 at 3.55, 1 at 3.74 and 2 at 3.83 Å)", "In4": "3 Ag (1 at 2.83 and 2 at 3.09 Å), 5 In (1 at 3.02, 2 at 3.28 and 2 at 3.32 Å) and 4 Ba (1 at 3.54, 1 at 3.71 and 2 at 3.93 Å)"}, "lowest_mixture_of_other_formulas": [{"formula": "BaIn2", "space_group": "Imma", "share_of_atoms": 0.429, "formation_energy_eV_per_atom": -0.655, "structure_is_from": "the Materials Project"}, {"formula": "BaAgIn3", "space_group": "I4mm", "share_of_atoms": 0.357, "formation_energy_eV_per_atom": -0.47, "structure_is_from": "OQMD"}, {"formula": "Ag", "share_of_atoms": 0.214}], "energy_above_that_mixture_meV_per_atom": 60}, "notes_on_the_results": {"notes": ["The relaxed crystal is itself among the listed phases, one from Alexandria.", "No moments survive from a start with parallel spins."]}, "run_times": {"relaxation_and_ground_state": ["The learned potential PET-MAD, first guess at the structure, which DFT may not use (14 atoms): 15 s on 4 vCPUs (Intel Xeon).", "r²SCAN single point, 2 runs (14 atoms): 25 s (96 k-points, light settings) and 27 s (36 k-points, spin-polarised) on 4 vCPUs (AMD EPYC).", "r²SCAN single point, 2 runs (14 atoms): 14 s (96 k-points, spin-polarised, light settings) and 17 s (240 k-points) on 16 vCPUs (AMD EPYC).", "r²SCAN relaxation (14 atoms, 120 k-points, 6 steps): 20 s on 16 vCPUs (AMD EPYC).", "r²SCAN single point with band energies (14 atoms, 135 k-points, bands at 180 k-points): 32 s on 16 vCPUs (AMD EPYC).", "Together these used 27 vCPU-minutes."]}}